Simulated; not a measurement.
{"title": "Co-reactant's ligand exchange, on α-cristobalite SiO₂(101) with 4.9 single silanols per nm²: first GeF₄ binds at O–H and loses F as HF; and in this step H₂O replaces the grafted group's F with OH, releasing HF", "sort": "co-reactant's ligand exchange", "process": "Steps of this sort occur in a co-reactant's half-cycle of atomic layer deposition. These molecules and this surface are one of many combinations that were calculated for comparison, and need not be a working process.", "equation": "O–GeF₃* + H₂O → O–GeF₂(OH)* + HF", "notation": "A star marks what is bound to the surface. The atoms before a grafted atom count the surface's hydrogens that its ligands have taken, and it may be bonded to more.", "surface": "α-cristobalite SiO₂(101) with 4.9 single silanols per nm², carrying the product of O–H* + GeF₄ → O–GeF₃* + HF. Its Ge atom is bonded to one O of the face's own", "molecules": ["GeF₄, germanium tetrafluoride", "H₂O, water", "HF, hydrogen fluoride"], "series": [{"series": "on α-cristobalite SiO₂(101) with 4.9 single silanols per nm²: first MF₄ binds at O–H and loses F as HF; and in this step H₂O replaces the grafted group's F with OH, releasing HF", "what_changes": "the central atom M", "here": "Ge"}, {"series": "on α-cristobalite SiO₂(101) with 4.9 single silanols per nm²: first GeL₄ binds at O–H and loses L as HL; and in this step H₂O replaces the grafted group's L with OH, releasing HL", "what_changes": "the ligand L", "here": "F"}, {"series": "on α-cristobalite SiO₂(101) with 4.9 single silanols per nm²: first GeF₄ binds at O–H and loses F as HF; and in this step HY replaces the grafted group's F with Y, releasing HF", "what_changes": "the molecule HY", "here": "H₂O"}, {"series": "on α-cristobalite SiO₂(101) with 4.9 single silanols per nm²: first GeF₄ binds at O–H and loses F as HF; and in this step H₂O replaces the grafted group's F with OH, releasing HF, with or without a helper, whose own adsorption counts in energies from the gas", "what_changes": "the helping molecule", "here": "none"}], "method": {"slab": "The slab was cut from the bulk crystal, with two sheets of tetrahedra. Its lowest layers are held at the bulk's places, and their cut bonds are capped with H. Its top was annealed with the learned potential PET-MAD-S 1.6, and r²SCAN+rVV10 then chose among several forms. The cell has r²SCAN+rVV10's own lattice constants. For this record DFT relaxed all but the 40 held atoms of the slab's 115 (GeSi₃₂H₁₅O₆₄F₃), in a periodic cell of 12.86 by 12.86 Å at 99° (1.63 nm²) that is 25 Å high. Any DFT that went into making the slab beforehand, as for its lattice constants, was done in our DFT code, another plane-wave PAW code.", "dft": "Plane-wave PAW DFT in VASP 6.6.1, with a cutoff of 500 eV, the Γ point alone, Gaussian smearing of 0.01 eV and a dipole correction. Each gas is one molecule in a box, at the same cutoff. The PAW datasets are VASP's F_GW_new, Ge_d, H_GW, O_GW_new and Si, whose projectors are applied in real space on slabs. Structures were converged on r²SCAN+rVV10's own forces, to 0.03 eV/Å unless a doubt says otherwise, by our optimiser, in which a learned potential only chooses the next point. Each energy is then a single point from a fresh start, with its total moment held at a whole number. Where a closed shell on a slab had orbitals that polarise easily, or a narrow gap, a start with opposed moments was tried too, and a triplet if that won, if the gap was narrow or, in r²SCAN+rVV10, if one atom had filled and empty levels close together. A molecule with a small gap was tried at other total moments. Other methods began from r²SCAN+rVV10's moments, and on a slab kept an open shell's total. The lowest state is given, and that search can miss a lower one. The values in HSE06-D3(BJ), rev-vdW-DF2 and RPBE are such single points on r²SCAN+rVV10's structures, and not those methods' own minima or saddles. RPBE has no dispersion term, so can put a state that dispersion binds, as it does a large adsorbed molecule, far too high. Short launches in RPBE start each run, seed its spins, and print the charges of r²SCAN+rVV10's orbitals, which they then hold still. Their energies and forces, of which VASP can warn, aren't used.", "search": "Paths were searched with the potential PET-MAD (PET-MAD-S 1.6, learned from r²SCAN without spin), with D3(BJ) added. From 7 choices of reacting atoms it relaxed 204 poses with the bonds half made, tried to climb from 32 of them to saddles, and drove the bonds from 20 other starts, and found 44 paths, repeats included. The choices were of these sorts: at the grafted Ge, with the molecule's hydrogen going straight to the F; at the grafted Ge, with the molecule's proton passed on by an OH bonded to one Si. A second learned potential made 179 further searches for saddles and relaxed 200 poses of the adsorbed gas. 4 of the lowest paths were then tried in DFT. The record gives one that runs downhill from the gas if there is one, and otherwise the lowest, preferring those without side reactions. Each saddle has a negative curvature in DFT, and was followed down on both sides. A lower path, or another reaction altogether, may exist. Any barrier between the gas and the path's start wasn't searched for in DFT.", "clusters": "A value “on a cluster” is the slab's in HSE06-D3(BJ), plus the named method's less HSE06-D3(BJ)'s on H7F3GeO3Si, which is cut from each structure around the reacting atoms, with H on its 4 cut bonds. A gas is its own cluster. Those runs are PySCF's, all-electron and scalar-relativistic (X2C), with density fitting and no counterpoise correction. The functionals are in x2c-TZVPPall with added diffuse functions, and the VV10 and rVV10 terms are evaluated on densities that were converged without them. CCSD(T) is on restricted Hartree–Fock orbitals in x2c-TZVPPall, with a frozen core, and without the empty natural orbitals that MP2 and HSE06 hardly fill. MP2 adds those orbitals and the step to x2c-QZVPPall with diffuse functions, without extrapolating. Whatever the cluster leaves out, such as most of a molecule's binding by dispersion, stays the hybrid's. As a test of the cut, the change from r²SCAN+rVV10 to HSE06-D3(BJ) in the barrier differs by 0.07 eV between cluster and slab, or 17% of that value. In six other cases, ωB97M-V's values on a cluster lay a mean 0.07 eV (6%) from its values on the whole slab in our DFT code, mostly binding more, and 0.19 eV (25%) for one adsorption.", "zero_point_terms": "They are harmonic, from the vibrations of 11 atoms at and around the reacting bonds, with all the others held. Each is for r²SCAN+rVV10's own states, and needn't suit a method whose value is between others. DFT's are from central differences of 0.03 Å, which soften the turning of an X–H, so that a free H₂'s or HF's reads up to about 200i cm⁻¹. "}, "known_errors": ["This sort of step missed our check against measurements. Against 4 measured apparent activation energies, of silanes with silica's OH and of water with Al–CH₃, with zero-point terms added, r²SCAN+rVV10 was off by 0.27 eV on average (31% of their mean size), and too low in 2. On the same structures the error was 0.26 eV (30%) in HSE06-D3(BJ), 0.28 eV (33%) in rev-vdW-DF2, 0.48 eV (56%) in RPBE. Of 5 differences over 0.3 eV between those cases, r²SCAN+rVV10 had the right sign in 3, and was off by 0.45 eV (55%) on average. One reference was measured in supercritical CO₂, and one is our slope through two measured rates. No barrier of a metal precursor, or on a nitride, was checked. As a rough test of energies, one molecule's ligand exchanges in r²SCAN+rVV10 released this share of a whole cycle's measured heat, which includes the film's condensation: 72% for Al₂O₃. These checks, and any counts of repeated searches, are from calculations in our DFT code, another code. On our DFT code's structures for 81 cases, VASP's barriers and energies differed from that code's by a mean 0.016 eV in r²SCAN+rVV10 (1.4% of their mean size), by 0.009 eV or less in HSE06-D3(BJ) and RPBE (under 1%), and by 0.031 eV in rev-vdW-DF2 (3%). In the 38 quickest of 64 cases that were repeated whole, r²SCAN+rVV10's values differed by a median 0.013 eV (1%). But three of those searches ended with another path or site, and had values up to fourfold, or 1.5 eV, apart.", "In 97 random steps of this kind, searched with one potential, a second search with twice the tries found a path more than 0.1 eV lower, or one with no barrier, in 16, where barriers averaged 0.9 eV. Three slower ones hadn't ended, and neither search can find a mechanism that wasn't among its routes.", "In our DFT code, a finer k-mesh moved barriers and reaction energies by under 0.01 eV on average (under 1%), and by 0.17 eV at most.", "Energies are electronic ones, extrapolated to no smearing, with no zero-point, thermal or entropy terms and no spin–orbit coupling. They hold for this slab and coverage, and the slab's size wasn't varied for this case."], "reacting_bonds": {"site_and_mechanism": "at the grafted Ge, with the molecule's proton passed on by an OH bonded to one Si", "bonds_to_form": ["Ge112–O116", "H117–O97", "H101–F113"], "bonds_to_break": ["O116–H117", "O97–H101", "Ge112–F113"]}, "outcome": "One saddle was found on the path. The path's largest rise is from the adsorbed complex to the products apart.", "values": [{"quantity": "barrier", "definition": "The energy of the saddle less that of the adsorbed complex. The path itself starts 0.07 eV above the latter, and no barrier between those two was calculated.", "eV": {"r²SCAN+rVV10": 0.41, "CCSD(T) on a cluster": 0.53, "HSE06-D3(BJ)": 0.4, "rev-vdW-DF2": 0.38, "RPBE": 0.51, "ωB97M-V on a cluster": 0.5}, "agreement": "The slab's 3 methods with dispersion span 0.03 eV, or 7% of r²SCAN+rVV10's value.", "zero_point_term_to_add_eV": {"r²SCAN+rVV10": -0.13}}, {"quantity": "saddle's energy from the gas", "definition": "The energy of the saddle less that of the reactants apart. It's negative where the saddle lies below the gas's level.", "eV": {"r²SCAN+rVV10": -0.46, "CCSD(T) on a cluster": -0.09, "HSE06-D3(BJ)": -0.28, "rev-vdW-DF2": -0.35, "RPBE": 0.33, "ωB97M-V on a cluster": -0.22}, "agreement": "The slab's 3 methods with dispersion agree on the sign, and span 0.18 eV, or 39% of r²SCAN+rVV10's value. RPBE, without dispersion, has the opposite sign to r²SCAN+rVV10.", "zero_point_term_to_add_eV": {"r²SCAN+rVV10": 0.01}}, {"quantity": "reverse barrier", "definition": "The energy of the saddle less that of the path's end.", "eV": {"r²SCAN+rVV10": 0.3, "CCSD(T) on a cluster": 0.57, "HSE06-D3(BJ)": 0.44, "rev-vdW-DF2": 0.37, "RPBE": 0.5, "ωB97M-V on a cluster": 0.44}, "agreement": "The slab's 3 methods with dispersion span 0.14 eV, or 47% of r²SCAN+rVV10's value.", "zero_point_term_to_add_eV": {"r²SCAN+rVV10": -0.09}}, {"quantity": "largest rise", "definition": "Each method's own largest rise from one state to a later one, between the reactants and the products, among the states that it calculated. In r²SCAN+rVV10 it's from the adsorbed complex to the products apart.", "eV": {"r²SCAN+rVV10": 0.84, "CCSD(T) on a cluster": 0.61, "HSE06-D3(BJ)": 0.65, "rev-vdW-DF2": 0.68, "RPBE": 0.51, "ωB97M-V on a cluster": 0.68}, "agreement": "The slab's 3 methods with dispersion span 0.19 eV, or 23% of r²SCAN+rVV10's value.", "zero_point_term_to_add_eV": {"r²SCAN+rVV10": -0.13}}, {"quantity": "adsorption energy", "definition": "The energy of the adsorbed complex less that of the reactants apart. It's negative where the gas binds, before it reacts. Only places near the reacting sites were searched.", "eV": {"r²SCAN+rVV10": -0.87, "CCSD(T) on a cluster": -0.62, "HSE06-D3(BJ)": -0.68, "rev-vdW-DF2": -0.73, "RPBE": -0.18, "ωB97M-V on a cluster": -0.72}, "agreement": "The slab's 3 methods with dispersion agree on the sign, and span 0.19 eV, or 22% of r²SCAN+rVV10's value. RPBE, without dispersion, has the same sign as r²SCAN+rVV10.", "zero_point_term_to_add_eV": {"r²SCAN+rVV10": 0.14}}, {"quantity": "reaction energy", "definition": "The energy of the products apart less that of the reactants apart. It's negative where the step releases energy. The surface after was relaxed from this path's end, and may not be in its lowest form.", "eV": {"r²SCAN+rVV10": -0.03, "CCSD(T) on a cluster": -0.05, "HSE06-D3(BJ)": -0.07, "rev-vdW-DF2": -0.05, "RPBE": 0.15, "ωB97M-V on a cluster": -0.03}, "agreement": "The slab's 3 methods with dispersion agree on the sign, and span 0.04 eV.", "zero_point_term_to_add_eV": {"r²SCAN+rVV10": 0.01}}, {"quantity": "reaction energy before anything leaves", "definition": "The energy of the path's end less that of the reactants apart.", "eV": {"r²SCAN+rVV10": -0.76, "CCSD(T) on a cluster": -0.66, "HSE06-D3(BJ)": -0.72, "rev-vdW-DF2": -0.72, "RPBE": -0.17, "ωB97M-V on a cluster": -0.66}, "agreement": "The slab's 3 methods with dispersion agree on the sign, and span 0.04 eV, or 5% of r²SCAN+rVV10's value. RPBE, without dispersion, has the same sign as r²SCAN+rVV10.", "zero_point_term_to_add_eV": {"r²SCAN+rVV10": 0.1}}, {"quantity": "desorption energy of what leaves", "definition": "The energy of the products apart less that of the path's end. It includes the surface's relaxation afterwards, and no barrier to it was searched for.", "eV": {"r²SCAN+rVV10": 0.73, "CCSD(T) on a cluster": 0.61, "HSE06-D3(BJ)": 0.65, "rev-vdW-DF2": 0.67, "RPBE": 0.32, "ωB97M-V on a cluster": 0.63}, "agreement": "The slab's 3 methods with dispersion agree on the sign, and span 0.08 eV, or 11% of r²SCAN+rVV10's value. RPBE, without dispersion, has the same sign as r²SCAN+rVV10.", "zero_point_term_to_add_eV": {"r²SCAN+rVV10": -0.09}}], "rate_constants": {"about": "log₁₀ of rates in s⁻¹ over one saddle at one site, by harmonic transition-state theory. Each takes its method's energies, and r²SCAN+rVV10's quantum vibrations of the atoms that the zero-point terms cover, with those under 50 cm⁻¹ raised to that. The spread is that of the methods with dispersion. It isn't the whole error, since tunnelling, other paths, anharmonic motion and the other atoms' entropy are left out. None is given where a barrier is too low for the theory, or from a molecule that the method binds by under 3kT. They haven't been checked against measurements, and aren't rates of growth or etching.", "tables": [{"of": "From the gas over the saddle. It's for a free site and an ideal gas at 1 Torr, and holds while adsorbed molecules mostly desorb again. None is given where they would mostly fill the site. The products lie above this saddle, so the whole step can be far slower.", "rates": [{"celsius": 100, "log10_per_second": {"r²SCAN+rVV10": null, "CCSD(T) on a cluster": 2.2, "HSE06-D3(BJ)": 4.8, "rev-vdW-DF2": null, "RPBE": -3.5, "ωB97M-V on a cluster": 3.9}}, {"celsius": 200, "log10_per_second": {"r²SCAN+rVV10": null, "CCSD(T) on a cluster": 1.7, "HSE06-D3(BJ)": 3.8, "rev-vdW-DF2": 4.6, "RPBE": -2.8, "ωB97M-V on a cluster": 3.1}}, {"celsius": 300, "log10_per_second": {"r²SCAN+rVV10": 4.7, "CCSD(T) on a cluster": 1.4, "HSE06-D3(BJ)": 3.1, "rev-vdW-DF2": 3.8, "RPBE": -2.3, "ωB97M-V on a cluster": 2.6}, "spread_in_decades": 3.3}, {"celsius": 400, "log10_per_second": {"r²SCAN+rVV10": 4.0, "CCSD(T) on a cluster": 1.2, "HSE06-D3(BJ)": 2.7, "rev-vdW-DF2": 3.2, "RPBE": -1.9, "ωB97M-V on a cluster": 2.2}, "spread_in_decades": 2.8}]}, {"of": "From the adsorbed complex over the saddle. The molecule can desorb instead, so this doesn't rank gases by how readily they react. The products lie above this saddle, so the whole step can be far slower.", "rates": [{"celsius": 100, "log10_per_second": {"r²SCAN+rVV10": 8.3, "CCSD(T) on a cluster": 6.7, "HSE06-D3(BJ)": 8.4, "rev-vdW-DF2": 8.7, "RPBE": null, "ωB97M-V on a cluster": 7.1}, "spread_in_decades": 2.0}, {"celsius": 200, "log10_per_second": {"r²SCAN+rVV10": 9.1, "CCSD(T) on a cluster": 7.8, "HSE06-D3(BJ)": 9.1, "rev-vdW-DF2": 9.3, "RPBE": null, "ωB97M-V on a cluster": 8.1}, "spread_in_decades": 1.5}, {"celsius": 300, "log10_per_second": {"r²SCAN+rVV10": 9.5, "CCSD(T) on a cluster": 8.4, "HSE06-D3(BJ)": 9.6, "rev-vdW-DF2": 9.8, "RPBE": null, "ωB97M-V on a cluster": 8.7}, "spread_in_decades": 1.4}, {"celsius": 400, "log10_per_second": {"r²SCAN+rVV10": 9.8, "CCSD(T) on a cluster": 8.9, "HSE06-D3(BJ)": 9.9, "rev-vdW-DF2": 10.0, "RPBE": null, "ωB97M-V on a cluster": 9.2}, "spread_in_decades": 1.1}]}, {"of": "Backwards from the path's end over the saddle. The molecule can desorb instead, so this doesn't rank gases by how readily they react.", "rates": [{"celsius": 100, "log10_per_second": {"r²SCAN+rVV10": 8.8, "CCSD(T) on a cluster": 5.2, "HSE06-D3(BJ)": 7.0, "rev-vdW-DF2": 8.0, "RPBE": 6.2, "ωB97M-V on a cluster": 7.0}, "spread_in_decades": 3.6}, {"celsius": 200, "log10_per_second": {"r²SCAN+rVV10": 9.4, "CCSD(T) on a cluster": 6.5, "HSE06-D3(BJ)": 7.9, "rev-vdW-DF2": 8.7, "RPBE": 7.3, "ωB97M-V on a cluster": 7.9}, "spread_in_decades": 2.9}, {"celsius": 300, "log10_per_second": {"r²SCAN+rVV10": 9.8, "CCSD(T) on a cluster": 7.4, "HSE06-D3(BJ)": 8.6, "rev-vdW-DF2": 9.2, "RPBE": 8.0, "ωB97M-V on a cluster": 8.6}, "spread_in_decades": 2.4}, {"celsius": 400, "log10_per_second": {"r²SCAN+rVV10": 10.0, "CCSD(T) on a cluster": 8.0, "HSE06-D3(BJ)": 9.0, "rev-vdW-DF2": 9.5, "RPBE": 8.5, "ωB97M-V on a cluster": 9.0}, "spread_in_decades": 2.0}]}]}, "notes": ["A separate search over sites and conformers found no product of this equation alone that lies more than 0.05 eV below this path's.", "HSE06-D3(BJ)'s exact exchange is on VASP's coarser grid (PRECFOCK = Fast). "], "states": {"about": "All of these are r²SCAN+rVV10's, unless a key names another method. An atom's number is its place in the cell, and a bonded neighbour is any atom within about 1.3 times the sum of the covalent radii, which at a saddle can be a mere contact. Energies count from the surface before the step, with any arriving gas far away. An imaginary wavenumber is from DFT's curvature along a direction that the optimiser's model gave, so its size is roughly a lower limit. Stiff vibrations are the harmonic ones above 1300 cm⁻¹, of the atoms around the reacting bonds alone. A slab's gap and edges are those of the whole thin slab at its k-points, surface states and underside included, so they aren't the material's own. Where a molecule has no bound empty level, its LUMO is a state of its box. The dipole is the whole cell's, and is positive where its positive end is on top. Bader's charges are from VASP's smooth valence density, in basins that critic2 found, and in tests lay up to 0.23 e from those of our DFT code (about 6% of Si's, and 10% of H's). ", "in_order": [{"state": "the surface before the step", "is": "a minimum", "lengths_Å": {"H101–F113": 4.28, "O97–H101": 0.97, "Ge112–F113": 1.7}, "stiff_vibrations_per_cm": [3751], "bonded_neighbours_Å": {"O97": "H101 0.97, Si73 1.62", "H101": "O97 0.97", "Ge112": "F114 1.70, F113 1.70, F115 1.72, O105 1.71", "F113": "Ge112 1.70"}, "bader_charges_e": {"O97": -1.48, "H101": 0.68, "Ge112": 2.66, "F113": -0.69}, "gap_eV": {"r²SCAN+rVV10": 5.58, "HSE06-D3(BJ)": 6.89}, "band_edges_from_the_vacuum_eV": {"r²SCAN+rVV10": {"highest_filled": -8.31, "lowest_empty": -2.73}, "HSE06-D3(BJ)": {"highest_filled": -9.24, "lowest_empty": -2.35}}, "dipole_e_Å": -0.16}, {"state": "the arriving gas", "is": "a molecule of H₂O", "lengths_Å": {"O116–H117": 0.96}, "stiff_vibrations_per_cm": [1629, 3778, 3882], "bonded_neighbours_Å": {"O116": "H117 0.96, H118 0.96", "H117": "O116 0.96"}, "bader_charges_e": {"O116": -1.25, "H117": 0.62}, "homo_lumo_gap_eV": {"r²SCAN+rVV10": 7.19, "HSE06-D3(BJ)": 7.95}}, {"state": "the adsorbed complex", "is": "a minimum off the path, the lowest that was found with the gas whole, which may lie at another site", "energy_eV": -0.87, "lengths_Å": {"O116–H117": 0.97, "O116–Ge112": 2.05, "H118–O97": 1.68}, "stiff_vibrations_per_cm": [1635, 3171, 3529, 3779], "bonded_neighbours_Å": {"O97": "H101 0.98, Si73 1.65", "Ge112": "F114 1.71, F113 1.75, F115 1.76, O105 1.74, O116 2.05", "O116": "H117 0.97, H118 1.00, Ge112 2.05", "H117": "O116 0.97", "H118": "O116 1.00"}, "bader_charges_e": {"O97": -1.49, "Ge112": 2.68, "O116": -1.32, "H117": 0.69, "H118": 0.72, "sum over the atoms from the gas": 0.08}, "gap_eV": {"r²SCAN+rVV10": 6.17, "HSE06-D3(BJ)": 7.35}, "dipole_e_Å": -0.13}, {"state": "the path's start", "is": "a minimum", "energy_eV": -0.8, "lengths_Å": {"Ge112–O116": 1.91, "H117–O97": 1.56, "H101–F113": 1.76, "O116–H117": 1.01, "O97–H101": 0.98, "Ge112–F113": 1.83}}, {"state": "the saddle", "is": "a saddle", "energy_eV": -0.46, "lengths_Å": {"Ge112–O116": 1.8, "H117–O97": 1.09, "H101–F113": 1.21, "O116–H117": 1.35, "O97–H101": 1.15, "Ge112–F113": 2.07}, "angles_deg": {"H117–O116–Ge112": 116, "F113–Ge112–O116": 81, "O116–H117–O97": 157, "H101–O97–H117": 89, "O97–H101–F113": 158, "Ge112–F113–H101": 110}, "imaginary_wavenumber_per_cm": 446, "stiff_vibrations_per_cm": [1472, 1612, 2146, 3535], "bonded_neighbours_Å": {"O97": "H117 1.09, H101 1.15, Si73 1.65", "H101": "O97 1.15, F113 1.21", "Ge112": "F115 1.70, F114 1.74, F113 2.07, O105 1.74, O116 1.80", "F113": "H101 1.21, Ge112 2.07", "O116": "H118 0.98, Ge112 1.80", "H117": "O97 1.09"}, "bader_charges_e": {"O97": -1.47, "H101": 0.7, "Ge112": 2.65, "F113": -0.76, "O116": -1.3, "H117": 0.69}, "gap_eV": {"r²SCAN+rVV10": 6.48, "HSE06-D3(BJ)": 7.67}, "dipole_e_Å": -0.59}, {"state": "the path's end", "is": "a minimum", "energy_eV": -0.76, "lengths_Å": {"Ge112–O116": 1.74, "H117–O97": 0.99, "H101–F113": 0.96, "O116–H117": 1.65, "O97–H101": 1.6, "Ge112–F113": 3.78}, "stiff_vibrations_per_cm": [3157, 3257, 3314], "bonded_neighbours_Å": {"O97": "H117 0.99, Si73 1.63", "H101": "F113 0.96", "Ge112": "F115 1.70, F114 1.71, O105 1.73, O116 1.74", "F113": "H101 0.96", "O116": "H118 0.99, Ge112 1.74", "H117": "O97 0.99"}, "bader_charges_e": {"O97": -1.51, "H101": 0.77, "Ge112": 2.59, "F113": -0.81, "O116": -1.28, "H117": 0.7}, "gap_eV": {"r²SCAN+rVV10": 6.17, "HSE06-D3(BJ)": 7.43}, "dipole_e_Å": -0.44}, {"state": "the surface after the step", "is": "a minimum", "lengths_Å": {"Ge112–O116": 1.74, "H117–O97": 0.98, "O116–H117": 1.74}, "stiff_vibrations_per_cm": [3312, 3475], "bonded_neighbours_Å": {"O97": "H117 0.98, Si73 1.60", "Ge112": "F115 1.70, F114 1.71, O105 1.73, O116 1.74", "O116": "H118 0.99, Ge112 1.74", "H117": "O97 0.98"}, "bader_charges_e": {"O97": -1.54, "Ge112": 2.59, "O116": -1.28, "H117": 0.73}, "gap_eV": {"r²SCAN+rVV10": 6.08, "HSE06-D3(BJ)": 7.31}, "band_edges_from_the_vacuum_eV": {"r²SCAN+rVV10": {"highest_filled": -8.26, "lowest_empty": -2.18}, "HSE06-D3(BJ)": {"highest_filled": -9.19, "lowest_empty": -1.89}}, "dipole_e_Å": -0.21}, {"state": "the leaving gas", "is": "a molecule of HF", "lengths_Å": {"H101–F113": 0.92}, "stiff_vibrations_per_cm": [4043], "bonded_neighbours_Å": {"H101": "F113 0.92", "F113": "H101 0.92"}, "bader_charges_e": {"H101": 0.74, "F113": -0.74}, "homo_lumo_gap_eV": {"r²SCAN+rVV10": 9.72, "HSE06-D3(BJ)": 10.72}}]}, "structures": {"about": "Positions in Å of the reacting groups and the atoms that hold them, with the vacuum along +z. The slab is periodic in its plane, so two bonded atoms may be printed a cell apart. The minima and saddles are r²SCAN+rVV10's.", "the path's start": "Si73 4.86 7.34 12.33; O97 4.76 7.76 13.91; H101 4.09 8.40 14.21; O105 4.82 11.78 14.28; Ge112 5.41 10.74 15.56; F113 3.90 9.73 15.34; F114 7.05 11.37 15.57; F115 4.97 11.21 17.14; O116 6.28 9.04 15.49; H117 5.78 8.38 14.92; H118 7.22 9.04 15.19", "the saddle": "Si73 4.86 7.35 12.34; O97 4.72 7.85 13.91; H101 4.05 8.67 14.34; O105 4.84 11.76 14.29; Ge112 5.40 10.71 15.56; F113 3.72 9.62 15.01; F114 6.90 11.50 15.93; F115 4.56 10.93 17.02; O116 6.18 9.11 15.32; H117 5.55 8.25 14.49; H118 7.15 9.14 15.19", "the path's end": "Si73 4.83 7.41 12.39; O97 4.65 8.01 13.89; H101 3.47 8.80 14.63; O105 5.04 11.60 14.25; Ge112 6.27 11.05 15.34; F113 2.90 9.34 15.18; F114 7.81 11.69 14.95; F115 5.85 11.62 16.88; O116 6.39 9.31 15.38; H117 5.39 8.42 14.41; H118 7.29 8.99 15.10"}, "run_times": ["search for the lowest product with the learned potential PET-MAD and D3(BJ), 2 runs (117 to 118 atoms): 449 to 613 s each on 16 vCPUs (AMD EPYC).", "first guesses at the step's saddles with the learned potential PET-MAD and D3(BJ), 2 runs (117 to 118 atoms): 420 to 470 s each on 16 vCPUs (AMD EPYC).", "relaxations with a learned potential, and not DFT, 3 runs (115 to 118 atoms): 45 to 50 s each on one shared H100.", "checks of the proposed structures with the learned potential PET-MAD and D3(BJ), 3 runs (117 to 118 atoms): 41 to 352 s each on 8 vCPUs (AMD EPYC).", "search for the step's paths with the learned potential PET-MAD and D3(BJ) (118 atoms): 5,194 s on 16 vCPUs (AMD EPYC).", "searches for saddles and their ends with a learned potential, and not DFT, 3 runs (118 atoms): 23 to 174 s each on one shared H100.", "single points of a molecule or a capped cluster in HSE06-D3(BJ), ωB97M-V, r²SCAN+rVV10, in a triple-zeta basis, in PySCF, 7 runs (2 to 15 atoms): 7 to 108 s each on 8 vCPUs (AMD EPYC).", "CCSD(T) of a molecule or a capped cluster in a triple-zeta basis, with MP2 in a quadruple-zeta one, in PySCF, 5 runs (12 to 15 atoms): 200 to 886 s each on 16 vCPUs (AMD EPYC).", "CCSD(T) of a molecule or a capped cluster in a triple-zeta basis, with MP2 in a quadruple-zeta one, in PySCF, 2 runs (2 to 3 atoms): 5 to 9 s each on 8 vCPUs (AMD EPYC)."]}